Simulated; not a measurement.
{"formula": "CaIrF6·2H2O", "space_group": "P2_1/c", "property": "orbital make-up of the electronic states", "method": {"name": "r²SCAN, with Löwdin's projections of the states", "program": "our DFT code", "known_error": "In our tests on 61 crystals, our DFT code and VASP agreed within 0.05 eV on a centre and 1 point on a share nine times in ten, but another choice of orbitals often changes a share by 10 to 60% of itself, and typically moves a centre by 0.1 eV, or by 0.3 for an early metal's d and 0.7 for a metal's p."}, "notes": ["Our DFT code projects the states on free atoms' orbitals, made orthogonal by Löwdin's method, and our own script averages over energy, so counts and shares are approximate.", "A shell's centre is the mean energy of the middle 80% of its filled states, over all its element's atoms, and its marks are the means around their 10% and 90% points. Its count includes its share of the bonds, so a formally empty shell has one too.", "What a shell has below the lowest energy that is counted, as in the 2s bands of N, O and F, is left out, so its count can be short.", "Energies are from the valence-band top, and states are counted down to −12 eV. A shell may have gaps between its marks, so its centre is a mean and needn't be a level. Weight in a distant band can pull a mark far out, and the centre too.", "The shares of the highest filled and the lowest empty state are means over any states that are degenerate with them. Those within 0.3 eV can differ, since a flatter band nearby can outweigh that state.", "The rest of the states lies in shells that aren't named, such as most elements' outer s, or in no orbital, as between the atoms. Most metals' empty p shells aren't projected on, so their neighbours' counts and shares take in part of that weight.", "The empty d shell of Ca is projected on for the shares, and not for the counts.", "The d shell of Ca is wide enough to take in part of the neighbours' states, so its weight in the filled states can be too high.", "These states are calculated without spin–orbit coupling, which would split Ir 5d.", "The remaining notes are on the crystal's structure and ground state.", "The magnetic orders were compared without spin–orbit coupling, which is strong on Ir, and can change which is lowest.", "r²SCAN can choose the wrong magnetic order, or give one to a crystal that really has none."], "caution": "The crystal's structure or ground state is in some doubt; see the notes after the results.", "values": {"filled_shells": {"Ir 5d": {"electrons_per_atom": 6.4, "centre_eV": -3.24, "lower_mark_eV": -7.2, "upper_mark_eV": -0.1}, "O 2p": {"electrons_per_atom": 5.1, "centre_eV": -4.68, "lower_mark_eV": -8.2, "upper_mark_eV": -2.4}, "H 1s": {"electrons_per_atom": 0.3, "centre_eV": -7.76, "lower_mark_eV": -8.3, "upper_mark_eV": -4.9}, "F 2p": {"electrons_per_atom": 5.6, "centre_eV": -4.58, "lower_mark_eV": -6.8, "upper_mark_eV": -2.8}}, "shares_within_0.3_eV_of_the_valence_band_top_percent": {"Ir 5d": 67, "F 2p": 31, "O 2p": 1, "the rest": 1}, "shares_within_0.3_eV_of_the_conduction_band_bottom_percent": {"Ir 5d": 71, "F 2p": 27, "Ca 3d": 1, "the rest": 1}, "shares_of_the_highest_filled_state_percent": {"Ir 5d": 65, "F 2p": 34, "the rest": 1}, "shares_of_the_lowest_empty_state_percent": {"Ir 5d": 72, "F 2p": 26, "Ca 3d": 1, "the rest": 1}}, "structure": {"cell": {"a": 5.871, "b": 9.421, "c": 11.571, "beta": 110.61}, "sites": [["Ca", "4e", 0.2191, 0.1783, 0.0496], ["Ir", "4e", 0.1355, 0.5395, 0.2322], ["O", "4e", 0.1997, 0.5812, 0.584], ["O", "4e", 0.4613, 0.7054, 0.0097], ["H", "4e", 0.2267, 0.5946, 0.6716], ["H", "4e", 0.3115, 0.6464, 0.5651], ["H", "4e", 0.3465, 0.65, 0.9426], ["H", "4e", 0.5115, 0.6445, 0.0816], ["F", "4e", 0.0011, 0.6707, 0.3193], ["F", "4e", 0.0024, 0.6475, 0.0835], ["F", "4e", 0.1826, 0.5585, 0.8132], ["F", "4e", 0.2715, 0.0663, 0.8833], ["F", "4e", 0.2758, 0.0943, 0.6518], ["F", "4e", 0.4469, 0.6462, 0.2757]], "relaxed_in": "r²SCAN", "starting_structure": "a measured one from the Crystallography Open Database"}, "ground_state": {"method": "r²SCAN", "program": "our DFT code", "energy_above_hull_meV_per_atom": 95, "magnetic_order": "antiferromagnetic", "kind_of_order_is_decided_in_this_method": false}, "notes_on_the_results": {"notes": ["The remaining notes are on the crystal's structure and ground state.", "The magnetic order is undecided, since the lowest states are too close to rank with confidence.", "Without a U, the gap in r²SCAN of a compound with moments on an open d shell can be several times too narrow."]}, "run_times": {"this_property": ["Our DFT code, r²SCAN single point with density of states, 2 runs (56 atoms, 45 k-points, 300-point k-mesh for the density of states, spin-polarised): 11 to 12 min each on 16 vCPUs (AMD EPYC).", "Of these, the runs added for the analysis of the shells (methods run: r²SCAN) used 3.0 vCPU-hours.", "Of these, the runs added for the analysis of the band edges (methods run: r²SCAN) used 3.1 vCPU-hours.", "A calculation may also rest on runs that weren't added for it."]}}